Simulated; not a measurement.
{"formula": "YScTe2", "space_group": "P-3m1", "property": "electric field gradients and quadrupole couplings", "method": {"name": "r²SCAN+rVV10", "program": "dft", "known_error": "In our tests on 74 crystals, 83 quadrupole couplings of various elements lay typically 10% from the measured ones, and within 25% four times in five, though small ones can be far off."}, "notes": ["The gradients are for atoms at rest. Vzz is the tensor's principal value of largest size. A coupling is the size of eQVzz/h, for the isotope's tabulated quadrupole moment Q (Stone, IAEA, INDC(NDS)-0833, 2021).", "Spin–orbit coupling is left out, which can move the gradients at and beside Te. In our tests it moved some heavy elements' by next to nothing, and Bi's in Bi₂Se₃ by over half."], "caution": "Some of these results are doubtful; see the notes after them.", "structure": {"cell": {"a": 4.188, "c": 7.193}, "sites": [["Y", "1a", 0, 0, 0], ["Sc", "1b", 0, 0, 0.5], ["Te", "2d", "1/3", "2/3", 0.2647]], "relaxed_in": "r²SCAN+rVV10", "starting_structure": "a calculated one from the Open Quantum Materials Database"}, "values": {"sites": {"Y": {"Vzz_1e21_V_per_m2": -5.42, "asymmetry": 0.0}, "Sc": {"Vzz_1e21_V_per_m2": -2.88, "asymmetry": 0.0, "Vzz_axis": "along c", "isotope": "45Sc", "quadrupole_coupling_size_MHz": 15.3, "highest_NQR_line_MHz": 3.29}, "Te": {"Vzz_1e21_V_per_m2": 4.14, "asymmetry": 0.0}}}, "ground_state": {"method": "r²SCAN+rVV10", "program": "dft", "energy_above_hull_meV_per_atom": 13, "magnetic_order": "none"}, "notes_on_the_results": {"notes": ["At Y and Te, a coarser mesh of k-points may change the gradient by up to a quarter, or by 0.04 × 10²¹ V/m² where it is small."]}, "run_times": {"this_property": ["r²SCAN+rVV10 single point with electric field gradients, 2 runs (4 atoms): 11 s (4,500 k-points) and 24 s (11,664 k-points) on 16 vCPUs (AMD EPYC)."]}}